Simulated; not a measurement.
{"formula": "KZn2(BO3)Cl2", "space_group": "R32", "property": "point defect", "of": {"defect": "Be on B's site"}, "method": {"name": "HSE06 supercell at one k-point, with the atoms held where r²SCAN left them after a search in PBEsol, and corrected for its size", "program": "VASP 6.6.1, with our DFT code for the band gap and the permittivities, and pydefect 0.10.1 for the correction", "known_error": "Only two deep acceptors' levels were checked, which were 0.06 and 0.13 eV deeper than measured; it binds localised holes less deeply than our study in r²SCAN, by up to 2 eV in the widest gaps."}, "notes": ["Charges from +1 to −1 were calculated, in a supercell of 54 atoms whose images lie 9.9 Å apart. There, at one mean-value k-point, away from Γ, VASP relaxed nine defect structures with PBEsol, and then, with r²SCAN, the best at each charge that the defect held. A relaxation stops, often at its first step in the second functional, once it is predicted to gain under 4 meV more in the first or 8 meV in the second, and that gain is counted. One that runs out of steps may have up to 50 meV left. The size correction (after Kumagai and Oba) uses a static permittivity of 4.6 to 5.6 by axis.", "Only the nearest neighbours are listed, so longer bonds may be left out.", "The remaining notes are on the crystal's structure and ground state.", "The gap in r²SCAN is typically 20 to 30% too narrow, by our tests."], "caution": "Some of these results are doubtful; see the notes after them.", "structure": {"cell": {"a": 4.948, "c": 26.383}, "sites": [["K", "3a", 0, 0, 0], ["Zn", "6c", 0, 0, 0.1944], ["B", "3b", 0, 0, 0.5], ["O", "9e", 0.2774, 0, 0.5], ["Cl", "6c", 0, 0, 0.2798]], "relaxed_in": "r²SCAN", "starting_structure": "a calculated one from the Materials Project"}, "values": {"host_band_gap_eV": 5.59, "stable_charges": [0, -1], "further_charges_may_be_stable": true, "transition_levels": [{"charges": "0/-1", "above_valence_band_eV": 1.27, "below_conduction_band_eV": 4.32}]}, "ground_state": {"method": "r²SCAN", "program": "our DFT code", "energy_above_hull_meV_per_atom": 0, "magnetic_order": "none"}, "notes_on_the_results": {"notes": ["VASP then ran HSE06 on three of the defect's structures and on the perfect cell, with the atoms held. Those are the states that were stable in r²SCAN or might become so, and the hybrid hasn't tested any other charge. The valence-band top is the perfect cell's highest level, moved by r²SCAN's step from its k-point to the true top, and the gap of 5.6 eV is HSE06's by our DFT code.", "As the Fermi level rises through the gap, the defect's charge goes from 0 to −1. (0/−1) lies 1.27 eV above the valence-band top and 4.32 eV below the conduction-band bottom. No positive state was found to be stable in the gap (but no starting structure put a second hole into the first one's distortion).", "Counting from the valence-band top, the study from r²SCAN's energies, in the same gap, has (0/−1) at 2.09 eV. That study's energy at a charge of 0 isn't plain r²SCAN's, whose self-interaction tends to spread a carrier. The trapped hole's energy is taken from its orbital, as calculated in the same structure without that carrier.", "At a charge of −1, it has 3 O at 1.51 Å, where B had 3 O at 1.37 Å. At a charge of 0, with one unpaired electron and 71% of the atoms' spin on one O, it has 3 O at 1.47 to 1.59 Å, where B had 3 O at 1.37 Å.", "With self-interaction taken out, the study in r²SCAN traps a hole 2.09 eV from the valence-band top, at a charge of 0. Methods can differ by half an eV or more on such a carrier, even on one structure.", "HSE06 often makes so wide a gap too narrow, by a few tenths of an eV or, in the widest, by over 2 eV, so levels may lie further from one edge or both than is given, and one just inside the true gap may be missed."]}, "run_times": {"this_property": ["Our DFT code, r²SCAN single point (9 atoms, 50 k-points): 5 s on 4 vCPUs (AMD EPYC).", "Our DFT code, HSE06 single point with band energies (9 atoms, 32 k-points, bands at 1 k-point): 23 s on 16 vCPUs (AMD EPYC).", "Our DFT code, r²SCAN single point with band energies (9 atoms, 108 k-points, bands at 4 k-points): 5 s on 4 vCPUs (AMD EPYC).", "Our DFT code, r²SCAN DFPT Γ-point phonons, permittivity and Born charges with their ground state (9 atoms, 50 k-points, further k-points of its own for the field's response): 16 s on 16 vCPUs (AMD EPYC).", "pydefect, finite-size charge corrections, 14 runs: 2 to 5 s each on 4 vCPUs, summing to 39 s.", "Its runs, timed or not, include those on the perfect crystal, and the semilocal search for the defect's structures."]}}